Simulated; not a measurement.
{"formula": "Sr2Zn3In5", "space_group": "P-4m2", "property": "orbital make-up of the electronic states", "method": {"name": "r²SCAN, with Löwdin's projections of the states", "program": "our DFT code", "known_error": "In our tests on 61 crystals, our DFT code and VASP agreed within 0.05 eV on a centre and 1 point on a share nine times in ten, but another choice of orbitals often changes a share by 10 to 60% of itself, and typically moves a centre by 0.1 eV, or by 0.3 for an early metal's d and 0.7 for a metal's p."}, "notes": ["Our DFT code projects the states on free atoms' orbitals, made orthogonal by Löwdin's method, and our own script averages over energy, so counts and shares are approximate.", "A shell's centre is the mean energy of the middle 80% of its filled states, over all its element's atoms, and its marks are the means around their 10% and 90% points. Its count includes its share of the bonds, so a formally empty shell has one too.", "In our tests against measurement (in arXiv:1505.05245 and arXiv:2007.11150), r²SCAN put the d states of Zn and Cd 1.6 to 3.2 eV too high.", "Energies are from the Fermi level, and states are counted down to −17 eV. A shell may have gaps between its marks, so its centre is a mean and needn't be a level. Weight in a distant band can pull a mark far out, and the centre too.", "Densities of states are of both spins, and are converged to about 5%, except beside narrow peaks and in dips. Those at the Fermi level are averaged over about 0.1 eV, so beside a steep edge they take in its tail.", "The rest of the states lies in shells that aren't named, such as most elements' outer s, or in no orbital, as between the atoms. Most metals' empty p shells aren't projected on, so their neighbours' counts and shares take in part of that weight.", "The empty d shell of Sr is projected on for the shares, and not for the counts.", "The d shell of Sr is wide enough to take in part of the neighbours' states, so its weight at the Fermi level can be too high.", "These states are calculated without spin–orbit coupling, which would split In 5p."], "values": {"filled_shells": {"Zn 3d": {"electrons_per_atom": 10.0, "centre_eV": -7.41, "lower_mark_eV": -7.7, "upper_mark_eV": -7.0}, "In 5s": {"electrons_per_atom": 1.3, "centre_eV": -5.61, "lower_mark_eV": -8.6, "upper_mark_eV": -1.9}, "In 5p": {"electrons_per_atom": 2.5, "centre_eV": -2.79, "lower_mark_eV": -7.0, "upper_mark_eV": -0.6}}, "states_at_the_fermi_level_per_eV_per_atom": 0.31, "mean_states_per_eV_per_atom_in_ranges_from_the_fermi_level": {"−1.5 to 0 eV": 0.43, "−0.3 to 0 eV": 0.34, "0 to 0.3 eV": 0.31, "0 to 1.5 eV": 0.32}, "shares_at_the_fermi_level_percent": {"In 5p": 44, "Sr 4d": 25, "In 5s": 7, "Zn 3d": 1, "the rest": 24}, "states_at_the_fermi_level_per_eV_per_atom_of_its_element": {"Sr 4d": 0.39, "Zn 3d": 0.008, "In 5s": 0.043, "In 5p": 0.28}}, "structure": {"cell": {"a": 4.577, "c": 11.961}, "sites": [["Sr", "2g", 0, 0.5, 0.2287], ["Zn", "1a", 0, 0, 0], ["Zn", "2g", 0, 0.5, 0.8807], ["In", "1b", 0.5, 0.5, 0], ["In", "1c", 0.5, 0.5, 0.5], ["In", "1d", 0, 0, 0.5], ["In", "2g", 0, 0.5, 0.6592]], "relaxed_in": "r²SCAN", "starting_structure": "a calculated one from the Alexandria database"}, "ground_state": {"method": "r²SCAN", "program": "our DFT code", "energy_above_hull_meV_per_atom": 52, "magnetic_order": "none"}, "notes_on_the_results": {"notes": ["Within 1.5 eV of the Fermi level the density of states, per eV and atom and averaged over about 0.1 eV, is highest (0.57) at the upper end of that range. Within 1.5 eV of the Fermi level it is lowest (0.21) at +0.75 eV.", "The remaining notes are on the crystal's structure and ground state.", "Another structure of this formula, one from Alexandria in space group Ibam, lies 29 meV per atom below the crystal."]}, "run_times": {"this_property": ["Our DFT code, r²SCAN single point with density of states, 2 runs (10 atoms, 192 k-points, 1,176-point k-mesh for the density of states): 32 to 36 s each on 16 vCPUs (AMD EPYC).", "Of these, the runs added for the analysis of the shells (methods run: r²SCAN) used 9.6 vCPU-minutes.", "Of these, the runs added for the analysis of the Fermi level (methods run: r²SCAN) used 8.5 vCPU-minutes.", "A calculation may also rest on runs that weren't added for it."]}}